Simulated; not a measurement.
{"what": "Modifying a surface, as before an etch: added F, on bare CoSi₂(111), ending in a Si–Co–Si trilayer", "coverage": "9 F atoms in the cell, which is 8.2 per nm², or 1 for each (1×1) cell of the unreconstructed face", "series": "The coverage changes, through 1, 4, 9, 14, 18 and 27 in the cell.", "method": "Plane-wave PAW DFT in our DFT code, with a smooth cutoff centred on 570 eV, a shifted 3×3 mesh, a dipole correction, and Gaussian smearing of 0.2 eV, extrapolated to zero. Slabs and gases were relaxed in r²SCAN+rVV10. RPBE and rev-vdW-DF2 are single points on the r²SCAN+rVV10 structures and lattice, and of those only rev-vdW-DF2 has dispersion. The cell keeps the untreated lattice, so a modified layer can be strained. Energies have no zero-point, thermal or spin–orbit terms, and none is a barrier. Each slab's energy had a search for lower electronic states, spin-polarised ones included. Each gas is the lowest of a few shapes, in each functional's own lowest spin, which needn't be the measured ground state.", "starting_surface": "Co₂₇Si₅₄, over 109.8 Å². The slab was cut from the bulk crystal, with 3 Si–Co–Si trilayers. The lowest is held at the bulk's places.", "search": "Basin hopping with short anneals, on the learned potentials PET-MAD-XS and PET-MAD-S (1.6), which have no spin, tried 12,065 structures, with the added atoms on the surface, in its bonds and beneath it. The lowest structures with other added elements were also tried here, first on a learned potential. The surface's own atoms could move, but none was added or lost. A structure didn't count if a molecule had come off, if two like added atoms had bonded, if one lay among the held atoms, or if it stood over 6 Å above the starting top. DFT calculated 16 of them and relaxed 2, with PET-MAD-S choosing the optimiser's steps. DFT ranked them without spin, apart from the few that had a search for lower states. The lowest in this cell needn't be the real surface's form, nor one that it can reach.", "known_errors": "This surface's values haven't been checked against measurements. On elemental metals, r²SCAN+rVV10 overbound 14 measured adatoms by a mean 12% of their bonds (0.41 eV), and RPBE erred by 5%. Against nine measured enthalpies of reactions among main-group gases, the bare electronic energies were off by a mean 2% (0.16 eV) in r²SCAN+rVV10, 8% in RPBE, 5% in rev-vdW-DF2 and 2% in HSE06. Against four of tungsten's fluorides, which also lack spin–orbit coupling, r²SCAN+rVV10 overbound by a mean 7% (0.9 eV). Removal energies haven't been checked against measurements, and aren't etch rates. They can jump by several eV between coverages, with how well the hole heals. Of about 1,600 whose remaining atoms another calculation also reached, a fifth were over 10% lower with the rest in its lowest known form. RPBE's removal energies can be far below the others'. In one test each on Si, TiN and HfO₂, relaxing the slabs in RPBE at its own volume raised them by 1, 5 and 19% (up to 0.65 eV), which closed under a fifth of that difference. A second search, twice as hard and from another seed, ended over 0.05 eV a cell above or below the first in 3 of 78 plain overlayers, and in 33 of 76 rebuilt layers. Those 33 differed by a median 3% of the mean reaction energy (0.04 eV), and four by over 10%. On the same structures and one k-point, VASP differed from our DFT code by a mean 0.7% in both 173 reaction energies (0.01 eV) and 100 removal energies (0.03 eV). ", "lowest_structure_in_r²SCAN+rVV10": "The added atoms lie on the surface, and break none of its back bonds.", "reaction_energies_eV (negative is downhill)": [{"reaction": "1/2 F₂(g) → F(surface)", "mean_from_the_starting_surface": {"r²SCAN+rVV10": -4.45, "RPBE": -3.84, "rev-vdW-DF2": -4.11}, "methods_on_its_sign": "they agree", "mean_from_4_to_9_in_the_cell": {"r²SCAN+rVV10": -4.53, "RPBE": -3.97, "rev-vdW-DF2": -4.23}}, {"reaction": "F(g) → F(surface)", "mean_from_the_starting_surface": {"r²SCAN+rVV10": -5.31, "RPBE": -4.82, "rev-vdW-DF2": -5.29}, "methods_on_its_sign": "they agree"}, {"reaction": "HF(g) → F(surface) + 1/2 H₂(g)", "mean_from_the_starting_surface": {"r²SCAN+rVV10": -1.64, "RPBE": -1.14, "rev-vdW-DF2": -1.4}, "methods_on_its_sign": "they agree"}], "taking_off_an_atom": {"about": "The energy to take one atom of the surface into the gas, alone or with ligands from within 5 Å. PET-MAD-S ranked up to 12 unlike atoms that have enough within that reach, mostly with only their own and the nearest others, and DFT relaxed what the easiest of those left behind. That had no further search, so each value is an upper bound on its reaction's energy in this cell. A lone atom was taken from a modified site. Bonds and moves are net changes, since a like atom can drop into the hole. Only these products were tried.", "from_this_surface": [{"leaves_as": "CoF₃(g)", "its_unpaired_electrons_in_r²SCAN+rVV10": 4, "energy_eV": {"r²SCAN+rVV10": 9.46, "RPBE": 7.99, "rev-vdW-DF2": 9.15}, "methods_on_the_sign": "they agree", "bonds_cut": {"Co–Si": 7, "Si–F": 3}, "its_ligands": "It had none of its 3 ligands, and took 3 from other atoms.", "atoms_tried": 1, "largest_move_of_the_rest_Å": 1.01}, {"leaves_as": "SiF₄(g)", "its_unpaired_electrons_in_r²SCAN+rVV10": 0, "energy_eV": {"r²SCAN+rVV10": 2.67, "RPBE": 1.58, "rev-vdW-DF2": 2.3}, "methods_on_the_sign": "they agree", "bonds_cut": {"Si–Si": 3, "Co–Si": 3, "Si–F": 3}, "its_ligands": "It had 1 of its 4 ligands, and took 3 from other atoms.", "atoms_tried": 1, "largest_move_of_the_rest_Å": 0.5}], "from_the_starting_surface": [{"leaves_as": "Co(g)", "its_unpaired_electrons_in_r²SCAN+rVV10": 3, "energy_eV": {"r²SCAN+rVV10": 6.18, "RPBE": 5.77, "rev-vdW-DF2": 6.63}, "methods_on_the_sign": "they agree", "bonds_cut": {"Co–Si": 7}, "atoms_tried": 1, "largest_move_of_the_rest_Å": 0.15}]}, "the_modified_layer": {"about": "All in r²SCAN+rVV10, as means over each group. For the surface's own atoms, two numbers are the values before and after the modification. Bonds are judged by distance. A back bond joins two of the starting surface's atoms, other than H and terminal groups, and counts as broken once it's 25% longer or another atom has gone into it. ICOHP (more negative for a stronger covalent bond, and not a bond energy) and the bond order ICOBI come from our DFT code's own, still provisional projection, and compare only between bonds of the same elements. Bader's charges are left out where their basins are in doubt. Löwdin's depend on the projection, and show only trends.", "added_atoms": [{"atoms": "9 F, bonded to 1 Si", "height_over_those_Å": 1.59, "Bader_charge_e": -0.86, "Löwdin_charge_e": -0.44, "F–Si": {"length_Å": 1.588, "ICOHP_eV": -8.18, "ICOBI": 0.65}}], "lowest_and_highest_added_atom_over_the_starting_top_Å": [1.43, 1.44], "mean_distance_to_the_nearest_like_added_atom_Å": {"F": 3.75}, "the_surface's_atoms": [{"atoms": "9 Si, bonded to 1 F of the added atoms", "rise_Å": -0.15, "Bader_charge_e": [0.41, 1.17], "change_of_Löwdin_charge_e": 0.71, "back_bonds_an_atom": {"before": 3.0, "kept": 3.0, "new": {"Si": 3.0}}, "kept_back_bonds": {"to": "Co", "length_Å": [2.264, 2.389], "ICOHP_eV": [-2.43, -1.85], "ICOBI": [0.438, 0.327]}}], "broken_back_bonds_in_the_cell": 0}, "levels_eV": {"work_function_before_and_after": {"r²SCAN+rVV10": [5.33, 6.94], "RPBE": [5.05, 6.62], "rev-vdW-DF2": [5.3, 6.89]}, "its_change": {"r²SCAN+rVV10": 1.61, "RPBE": 1.57, "rev-vdW-DF2": 1.59}}, "other_structures": {"others_that_r²SCAN+rVV10_relaxed_to_within_0.01_to_0.2_eV_a_cell": 0, "some_with_other_sites_or_bonds (which needn't be the next lowest)": [{"r²SCAN+rVV10_energy_above_this_one_eV_a_cell": 1.82, "added_atoms": "8 F bonded to 1 Si; 1 F bonded to 1 Co and 1 Si. Broken bonds of the surface's own: 5. New ones: 5."}]}, "structure": {"about": "Relaxed in r²SCAN+rVV10, in Cartesian Å, and without its 36 deepest atoms.", "cell": [[11.259, 0.0, 0.0], [-5.629, 9.75, 0.0], [0.0, 0.0, 27.0]], "added": ["F 2.63 5.84 11.03", "F 4.51 9.09 11.03", "F 4.51 2.59 11.03", "F -3.00 9.09 11.03", "F 8.26 2.59 11.03", "F 0.75 9.09 11.03", "F 6.38 5.84 11.03", "F 0.75 2.59 11.03", "F -1.12 5.84 11.03"], "others": ["Si 4.55 9.12 9.44", "Si 6.43 5.87 9.44", "Si 0.80 9.12 9.44", "Si 4.55 2.62 9.44", "Si 2.68 5.87 9.44", "Si 8.31 2.62 9.44", "Si -2.95 9.12 9.44", "Si 0.80 2.62 9.44", "Si -1.08 5.87 9.44", "Co 4.54 6.95 8.43", "Co 0.79 0.45 8.43", "Co 8.30 0.45 8.43", "Co 6.42 3.70 8.43", "Co 0.79 6.95 8.43", "Co 4.54 0.45 8.43", "Co -1.08 3.70 8.43", "Co 2.67 3.70 8.43", "Co -2.96 6.95 8.43", "Si 2.65 8.02 8.16", "Si 4.53 4.77 8.16", "Si 6.40 8.02 8.16", "Si 10.16 1.52 8.16", "Si 2.65 1.52 8.16", "Si 6.40 1.52 8.16", "Si 8.28 4.77 8.16", "Si -1.10 8.02 8.16", "Si 0.77 4.77 8.16", "Si 3.75 6.49 6.41", "Si 5.63 9.74 6.40", "Si -1.88 9.74 6.40", "Si 1.88 9.74 6.40", "Si 5.63 3.24 6.40", "Si 9.38 3.24 6.40", "Si 1.88 3.24 6.40", "Si 0.00 6.49 6.40", "Si 7.51 6.49 6.40", "Co 1.86 1.07 5.89", "Co 1.86 7.57 5.89", "Co 5.61 1.07 5.89", "Co 3.74 4.32 5.89", "Co 5.61 7.57 5.89", "Co 9.37 1.07 5.89", "Co -1.89 7.57 5.89", "Co -0.02 4.32 5.89", "Co 7.49 4.32 5.89"]}, "run_times": ["r²SCAN+rVV10 relaxation of the starting surface in our DFT code, with other functionals' single points (81 atoms): 1,165 s on 16 vCPUs (AMD EPYC).", "r²SCAN+rVV10 relaxations of a gas in our DFT code, with other functionals' single points, 7 runs (1 to 5 atoms): 29 to 3,435 s each on 8 vCPUs (AMD EPYC, Intel Xeon).", "relaxations with the treatment undone, on the learned potential PET-MAD-S (1.6): 20 s on 32 vCPUs (Intel Xeon 6975P-C).", "r²SCAN+rVV10 relaxations of the surfaces that products leave behind, in our DFT code, with other functionals' single points, 2 runs (80 to 85 atoms): 651 to 4,154 s each on 32 vCPUs (Intel Xeon).", "basin hopping on the learned potentials PET-MAD-XS and PET-MAD-S (1.6), 2 runs (90 atoms): 1,697 to 3,112 s each on 16 vCPUs (AMD EPYC, Intel Xeon).", "r²SCAN+rVV10 relaxations of a coverage's candidates in our DFT code, with other functionals' single points (90 atoms): 2,979 s on 32 vCPUs (Intel Xeon).", "relaxations with a learned potential, and not DFT (90 atoms): 2 s on one shared H100."]}